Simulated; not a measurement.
{"material": "amorphous SiO₂/largely crystalline HfO₂ with an oxide layer of 50% Na and 50% Zr", "family": "dipole layers between amorphous silica and largely crystalline hafnia", "design": {"dopant": "Zr", "codopant": "Na", "share": 50}, "added_cations_1e14_per_cm2": {"Na": 3.63, "Zr": 3.63}, "method": "Learned potentials made this structure. NEP89 quenched the two films, and PET-MAD relaxed them, and then, with every mass set to 25 u, melted the middle of the stack at 5000 K, held it at 3200 K for 4.5 ps, cooled it to 1400 K in 9 ps and then to 100 K, and relaxed it. r²SCAN at 500 eV (PAW, Γ point, dipole correction) then relaxed it for up to 12 steps, towards 0.12 eV/Å. Atoms tagged 0 stayed where the potentials put them, and those tagged 2 moved as one body. The undoped stacks' and crystalline oxides' values were calculated beforehand in the DFT code, with the same PAW files. A threshold shift is the vacuum step of a blank, which is the same stack with a layer of HfO₂, less this stack's.", "check_against_measurements": "This method missed its check: for six elements, differences between mean shifts were 0.32 V off, where 0.25 was allowed and predicting no change gives 0.44. That supports a large change's direction, and not its size. The other quantities are unchecked. No measured shift was compared for Na. No measured shift was compared for Zr.", "limits": "There is no silicon channel, gate metal or fixed charge, and the layer was put at the interface by hand. The potentials have no explicit long-range electrostatics. PET-MAD's energies favour large dipoles more than r²SCAN's do, so it probably exaggerates differences between layers. The slab's free faces can set its gap. The melt's height is fixed by an assumed volume for each oxide, which the added thickness mostly repeats.", "note": "This is one small glass. Its step scatters from glass to glass by 0.6 to 1.2 V, depending on the layer, so only the mean of many is a prediction. A state's shares are as the DFT code divides it among the atoms, and another division would give other shares.", "zero_of_the_shifts": "The blank only adds HfO₂ to HfO₂, which should shift nothing, yet its vacuum step lies 0.26 ± 0.05 V from that of the stack with no layer, for an unknown cause. So the zero of these shifts is unsure by about that much, and those from the blank were mostly more negative than the measured ones.", "threshold_shift_of_all_cells_V": {"mean": -0.966, "standard_error": 0.083, "cells": 127, "mean_from_the_stack_with_no_layer": -0.701}, "r2SCAN": {"vacuum_step_hafnia_less_silica_eV": -0.635, "slab_gap_eV": 4.386, "highest_filled_state_shares": {"O": 0.95, "Si": 0.01, "Hf": 0.03, "Zr": 0.01, "Na": 0.0}, "lowest_empty_state_shares": {"O": 0.44, "Si": 0.03, "Hf": 0.13, "Zr": 0.36, "Na": 0.04}, "threshold_shift_V": -0.889, "largest_force_left_eV_per_angstrom": 0.082, "dopants": {"Na": {"effective_coordination_number": 3.68, "oxygen_bond_angstrom": 2.369, "share_of_its_oxygens_on_Si": 0.57, "share_of_its_oxygens_on_Hf": 0.43}, "Zr": {"effective_coordination_number": 5.13, "oxygen_bond_angstrom": 2.068, "share_of_its_oxygens_on_Si": 0.28, "share_of_its_oxygens_on_Hf": 0.67}}, "Si_O_Si_bridges": 44, "oxygens_on_one_Si": 8, "O_O_bonds": 0}, "structure_from_the_learned_potentials": {"cell_angstrom": [10.5, 10.5, 29.0], "elements": "O Si Si O O O Si O O O O Si O Si Si O Si Si O O O Si Si O O O O O O O O O Si O O O Si Si O O O Si O O O O Si O Si O Si O O O O Si O O Si Si O O Si Si O O Si O Si O O O Hf O O Hf O O Hf O O O Hf Hf Hf O O Hf O O Hf O O Hf O O O Hf O O O O O O Hf Hf O O O O O O O O O O O Hf Hf O O O O O O Hf Hf O O Hf O O Hf Hf Hf O O O O Hf O Hf Hf Hf Zr Zr O Na Zr O Zr O Na O O O O Na O O Na O", "tags": "110111100111101011111011101101111001010000000011000001100111110010010000122122112221122122111222111111122111211212221221112122122211222221111221111111111111111111", "positions_angstrom": [[1.937, 2.845, 9.592], [1.612, 8.046, 9.554], [0.545, 3.571, 8.987], [0.36, 2.612, 12.259], [10.353, 4.264, 10.22], [6.384, 3.338, 12.397], [3.306, 2.898, 15.152], [4.433, 6.752, 5.4], [5.133, 9.379, 5.896], [8.989, 7.624, 12.4], [4.808, 5.473, 9.644], [10.358, 4.158, 11.854], [9.52, 1.017, 13.737], [8.955, 9.348, 7.037], [4.966, 2.714, 12.715], [5.259, 4.156, 5.456], [9.203, 7.784, 10.824], [4.992, 10.049, 12.306], [8.411, 9.12, 10.34], [4.652, 1.953, 9.704], [8.786, 4.254, 12.275], [8.358, 6.497, 8.29], [2.292, 10.092, 11.687], [6.792, 5.981, 12.495], [3.771, 3.243, 11.659], [4.256, 7.725, 7.838], [8.704, 6.574, 9.863], [0.783, 5.237, 12.522], [6.817, 6.023, 8.214], [4.501, 3.265, 14.135], [2.676, 0.999, 11.095], [5.271, 10.084, 10.694], [5.681, 0.683, 9.565], [9.848, 2.943, 8.013], [9.446, 10.3, 8.251], [3.451, 9.623, 12.708], [4.066, 5.213, 5.834], [3.225, 2.31, 10.414], [5.896, 3.523, 7.867], [5.955, 1.586, 5.941], [10.474, 4.151, 5.724], [6.244, 3.152, 6.321], [1.408, 8.662, 8.074], [2.59, 8.597, 5.833], [10.284, 9.016, 6.111], [8.441, 7.936, 7.611], [7.249, 4.592, 11.83], [9.605, 0.882, 10.828], [6.064, 0.06, 6.555], [7.864, 3.404, 6.134], [1.165, 8.214, 6.541], [2.559, 4.74, 5.387], [1.379, 4.453, 7.89], [7.298, 0.923, 9.638], [0.865, 10.311, 12.406], [1.242, 4.994, 6.338], [0.971, 6.608, 6.37], [2.512, 6.66, 9.484], [10.272, 1.074, 12.325], [8.705, 0.091, 9.732], [5.163, 1.098, 12.803], [7.047, 4.339, 10.199], [9.262, 3.897, 6.798], [3.867, 6.323, 8.627], [2.433, 9.069, 10.455], [5.434, 0.229, 8.055], [4.122, 8.143, 6.24], [0.283, 7.831, 10.42], [6.134, 4.733, 8.928], [9.126, 5.378, 7.44], [7.634, 10.082, 6.398], [3.843, 5.244, 7.433], [4.082, 2.383, 18.4], [5.549, 7.647, 21.797], [5.548, 10.37, 21.603], [0.202, 2.441, 18.388], [9.048, 7.646, 21.795], [7.3, 5.16, 23.558], [9.031, 0.149, 15.565], [8.019, 9.374, 14.562], [9.051, 10.37, 21.604], [0.298, 2.719, 23.608], [9.048, 3.867, 23.185], [9.17, 5.199, 19.458], [7.388, 2.041, 18.015], [3.798, 5.161, 23.558], [9.046, 2.396, 21.795], [3.849, 7.605, 17.956], [3.798, 7.969, 23.61], [7.298, 2.719, 23.613], [9.003, 10.004, 19.455], [0.282, 3.814, 19.877], [5.963, 3.421, 18.606], [9.05, 9.116, 23.187], [0.299, 7.968, 23.61], [0.299, 10.411, 23.56], [0.231, 1.625, 16.291], [1.876, 5.139, 19.489], [5.492, 8.879, 17.536], [2.156, 1.319, 18.05], [9.169, 0.995, 18.162], [7.3, 8.879, 19.433], [8.776, 9.1, 17.281], [0.297, 5.161, 23.558], [2.049, 3.866, 23.184], [7.224, 7.626, 17.461], [3.752, 6.381, 19.85], [7.558, 1.407, 16.14], [7.298, 10.409, 23.56], [3.83, 1.026, 19.97], [7.162, 7.094, 15.568], [9.05, 5.12, 21.6], [5.605, 6.399, 18.012], [2.049, 10.369, 21.603], [5.549, 5.121, 21.602], [5.549, 2.396, 21.798], [7.269, 0.977, 19.873], [5.549, 3.867, 23.185], [7.298, 6.532, 22.084], [9.062, 6.631, 17.959], [3.608, 3.915, 19.549], [7.309, 5.867, 19.975], [2.049, 2.395, 21.795], [0.327, 9.445, 15.745], [3.799, 2.72, 23.611], [3.798, 1.28, 22.086], [5.425, 5.127, 19.517], [7.299, 7.968, 23.612], [2.048, 5.12, 21.602], [2.049, 9.116, 23.186], [0.258, 6.339, 20.032], [3.805, 9.022, 19.579], [0.298, 6.531, 22.084], [5.549, 9.117, 23.187], [0.297, 1.28, 22.085], [2.048, 7.647, 21.794], [3.798, 10.41, 23.561], [8.83, 3.547, 18.228], [1.852, 6.682, 18.069], [2.106, 10.211, 19.45], [1.4, 4.121, 17.7], [7.298, 1.281, 22.086], [3.798, 6.532, 22.084], [5.583, 10.042, 19.397], [0.141, 7.948, 17.288], [1.73, 0.32, 16.223], [3.85, 3.242, 16.628], [2.853, 5.372, 11.652], [7.297, 7.695, 13.666], [0.317, 9.089, 19.133], [2.034, 5.467, 16.225], [3.57, 6.666, 16.177], [5.72, 0.012, 15.654], [2.367, 9.259, 17.455], [3.014, 1.286, 15.041], [5.506, 0.97, 17.92], [0.522, 6.63, 15.755], [0.348, 7.182, 13.579], [5.87, 8.956, 13.047], [2.051, 3.88, 14.888], [10.384, 3.141, 14.59], [0.422, 1.054, 19.963]]}, "structure_after_r2SCAN": {"cell_angstrom": [10.5, 10.5, 29.0], "elements": "O Si Si O O O Si O O O O Si O Si Si O Si Si O O O Si Si O O O O O O O O O Si O O O Si Si O O O Si O O O O Si O Si O Si O O O O Si O O Si Si O O Si Si O O Si O Si O O O Hf O O Hf O O Hf O O O Hf Hf Hf O O Hf O O Hf O O Hf O O O Hf O O O O O O Hf Hf O O O O O O O O O O O Hf Hf O O O O O O Hf Hf O O Hf O O Hf Hf Hf O O O O Hf O Hf Hf Hf Zr Zr O Na Zr O Zr O Na O O O O Na O O Na O", "tags": "110111100111101011111011101101111001010000000011000001100111110010010000122122112221122122111222111111122111211212221221112122122211222221111221111111111111111111", "positions_angstrom": [[1.938, 2.822, 9.586], [1.62, 8.083, 9.564], [0.545, 3.571, 8.987], [0.292, 2.617, 12.278], [10.364, 4.271, 10.217], [6.471, 3.231, 12.4], [3.242, 2.666, 14.993], [4.433, 6.752, 5.4], [5.133, 9.379, 5.896], [8.96, 7.521, 12.37], [4.814, 5.472, 9.636], [10.377, 4.179, 11.852], [9.343, 0.954, 13.625], [8.955, 9.348, 7.037], [5.03, 2.626, 12.666], [5.259, 4.156, 5.456], [9.224, 7.755, 10.82], [4.94, 9.948, 12.252], [8.456, 9.111, 10.361], [4.609, 1.861, 9.709], [8.799, 4.305, 12.256], [8.358, 6.497, 8.29], [2.233, 10.15, 11.688], [6.685, 5.897, 12.38], [3.883, 3.275, 11.612], [4.256, 7.725, 7.838], [8.722, 6.562, 9.848], [0.831, 5.25, 12.492], [6.817, 6.023, 8.214], [4.518, 3.089, 14.1], [2.651, 1.114, 11.28], [5.228, 9.958, 10.64], [5.658, 0.615, 9.58], [9.848, 2.943, 8.013], [9.446, 10.3, 8.251], [3.386, 9.555, 12.649], [4.066, 5.213, 5.834], [3.226, 2.322, 10.435], [5.896, 3.523, 7.867], [5.955, 1.586, 5.941], [10.474, 4.151, 5.724], [6.244, 3.152, 6.321], [1.408, 8.662, 8.074], [2.59, 8.597, 5.833], [10.284, 9.016, 6.111], [8.441, 7.936, 7.611], [7.253, 4.523, 11.791], [9.631, 0.914, 10.754], [6.064, 0.06, 6.555], [7.864, 3.404, 6.134], [1.165, 8.214, 6.541], [2.559, 4.74, 5.387], [1.379, 4.453, 7.89], [7.272, 0.864, 9.676], [0.806, 10.327, 12.42], [1.242, 4.994, 6.338], [0.971, 6.608, 6.37], [2.551, 6.72, 9.52], [10.202, 1.083, 12.289], [8.705, 0.077, 9.727], [5.182, 1.004, 12.687], [7.053, 4.27, 10.166], [9.262, 3.897, 6.798], [3.867, 6.323, 8.627], [2.348, 9.256, 10.36], [5.434, 0.229, 8.055], [4.122, 8.143, 6.24], [0.314, 7.805, 10.456], [6.134, 4.733, 8.928], [9.126, 5.378, 7.44], [7.634, 10.082, 6.398], [3.843, 5.244, 7.433], [3.956, 2.051, 18.187], [5.412, 7.279, 21.54], [5.411, 10.002, 21.347], [0.073, 2.121, 18.138], [8.912, 7.278, 21.539], [7.164, 4.793, 23.301], [8.942, 0.0, 15.453], [7.957, 9.205, 14.451], [8.914, 10.002, 21.347], [0.161, 2.352, 23.351], [8.912, 3.5, 22.928], [9.05, 4.858, 19.21], [7.241, 1.742, 17.788], [3.661, 4.793, 23.302], [8.91, 2.028, 21.539], [3.727, 7.279, 17.691], [3.661, 7.601, 23.354], [7.162, 2.351, 23.357], [8.89, 9.694, 19.183], [0.173, 3.462, 19.639], [5.824, 3.093, 18.39], [8.913, 8.749, 22.93], [0.162, 7.601, 23.353], [0.163, 10.044, 23.304], [0.178, 1.38, 16.042], [1.753, 4.806, 19.229], [5.384, 8.552, 17.342], [2.027, 1.004, 17.828], [9.046, 0.65, 17.794], [7.177, 8.55, 19.231], [8.671, 8.764, 17.126], [0.161, 4.794, 23.302], [1.913, 3.499, 22.928], [7.12, 7.269, 17.354], [3.623, 6.039, 19.603], [7.384, 1.2, 15.904], [7.162, 10.042, 23.304], [3.705, 0.672, 19.724], [7.084, 6.874, 15.43], [8.914, 4.753, 21.344], [5.443, 6.047, 17.734], [1.913, 10.002, 21.347], [5.413, 4.753, 21.346], [5.413, 2.028, 21.541], [7.182, 0.641, 19.606], [5.413, 3.5, 22.928], [7.162, 6.164, 21.828], [8.962, 6.28, 17.72], [3.469, 3.573, 19.328], [7.176, 5.566, 19.681], [1.913, 2.027, 21.539], [0.206, 9.201, 15.53], [3.662, 2.352, 23.354], [3.662, 0.913, 21.83], [5.281, 4.8, 19.268], [7.163, 7.601, 23.356], [1.911, 4.753, 21.345], [1.912, 8.749, 22.929], [0.135, 5.992, 19.773], [3.661, 8.678, 19.328], [0.161, 6.163, 21.827], [5.413, 8.749, 22.93], [0.161, 0.913, 21.829], [1.912, 7.279, 21.537], [3.662, 10.043, 23.305], [8.702, 3.211, 18.002], [1.762, 6.36, 17.82], [1.975, 9.862, 19.199], [1.193, 3.842, 17.433], [7.161, 0.913, 21.83], [3.662, 6.164, 21.828], [5.445, 9.702, 19.152], [0.009, 7.662, 17.06], [1.657, 0.041, 15.975], [3.662, 3.045, 16.496], [2.989, 5.368, 11.867], [7.227, 7.561, 13.581], [0.204, 8.741, 18.914], [1.891, 5.197, 15.963], [3.404, 6.434, 15.87], [5.68, -0.323, 15.427], [2.236, 8.962, 17.21], [2.993, 1.052, 14.877], [5.376, 0.646, 17.68], [0.366, 6.351, 15.538], [0.348, 7.254, 13.502], [5.762, 8.848, 13.041], [1.988, 3.615, 14.634], [10.173, 3.047, 14.56], [0.227, 0.693, 19.692]]}, "run_times": ["melt and quench of 2 cells with the learned potential PET-MAD, 64 runs (162 atoms): 2,088 to 6,656 s each on 4 vCPUs (AMD EPYC, Intel Xeon).", "r²SCAN relaxation, 127 runs (162 atoms): 109 to 982 s each on 16 vCPUs (AMD EPYC, Intel Xeon).", "HSE06 single point, 4 runs (162 atoms): 477 to 1,001 s each on 16 vCPUs (AMD EPYC, Intel Xeon)."]}